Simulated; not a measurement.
{"formula": "Y4MgSe7", "space_group": "Cm", "property": "relaxed structure and formation energy", "method": {"name": "r²SCAN+rVV10", "program": "dft", "known_error": "On compounds with a large volume per atom in our tests, it missed measured formation enthalpies by 0.06 eV per atom and volumes by 1.7% on average. Its competing phases and elements may have used one too. Put on one zero, their energies agreed within 0.13 meV per atom in nine of ten, but about one magnetic run in fifty ended in another state."}, "notes": ["A learned potential took the relaxation's first steps, and DFT finished it. No distortion of lower symmetry was looked for, except any that an order of spins or orbitals brings, so the crystal may be unstable against one.", "The hull is built from a list of measured and predicted phases of these elements, in the same method. Most of those were relaxed by a learned potential and then loosely by DFT, which in a few left the potential's cell as it was.", "In our tests the cohesive energies of 22 transition metals missed by 0.4 eV per atom on average, and a compound carries its elements' errors in proportion.", "A label such as Y1 counts that element's sites, in the structure's order.", "The formation energy is relative to hcp Y (ferromagnetic in r²SCAN+rVV10, unlike the real metal; the moments lower that metal by about 40 meV per Y atom), hcp Mg and trigonal Se.", "Our list of phases has no other structure of this formula, so none was compared."], "caution": "Some of these results are doubtful; see the notes after them.", "values": {"formation_energy_eV_per_atom": -2.057, "energy_above_hull_meV_per_atom": 15, "cohesive_energy_eV_per_atom": 5.23, "band_gap_eV": 0.98, "gap_is_direct": false, "least_direct_gap_eV": 1.46, "density_g_per_cm3": 5.18, "volume_Å3_per_atom": 24.9, "magnetic_order": "none", "dimensions_of_bonding": 3, "is_polar": true, "nearest_neighbours_Å": {"Mg–Se": 2.65, "Y–Se": 2.77}, "neighbours": {"Y1 and Y2": "6 Se at 2.77 to 2.89 Å [YSe₆ octahedron, angles 84 to 97°]", "Y3": "7 Se at 2.83 to 3.10 Å", "Y4": "8 Se at 2.82 to 3.57 Å", "Mg": "6 Se at 2.65 to 2.78 Å [MgSe₆ octahedron, angles 86 to 93°]", "Se1": "1 Mg at 2.65 Å and 3 Y (1 at 2.77 and 2 at 2.82 Å)", "Se2": "2 Mg at 2.75 Å and 3 Y (1 at 2.82 and 2 at 2.98 Å)", "Se3 and Se5": "5 Y at 2.84 to 3.26 Å", "Se4": "2 Mg at 2.74 Å and 3 Y (2 at 2.78 and 1 at 3.57 Å)", "Se6": "1 Mg at 2.78 Å and 4 Y (2 at 2.89 and 2 at 3.02 Å)", "Se7": "4 Y (1 at 2.81 and 3 at 2.83 Å)"}, "shortest_distances_of_other_pairs_Å": {"Y–Mg": 3.85, "Y–Y": 3.95, "Mg–Mg": 3.95}, "lowest_mixture_of_other_formulas": [{"formula": "Y2Se3", "space_group": "Fddd", "share_of_atoms": 0.833, "formation_energy_eV_per_atom": -2.192, "structure_is_from": "the Materials Project"}, {"formula": "MgSe", "space_group": "Fm-3m", "share_of_atoms": 0.167, "formation_energy_eV_per_atom": -1.473, "structure_is_from": "the Materials Project"}], "energy_above_that_mixture_meV_per_atom": 15}, "structure": {"cell": {"a": 13.087, "b": 3.947, "c": 11.987, "beta": 105.2}, "sites": [["Y", "2a", 0, 0, 0], ["Y", "2a", 0.1191, 0, 0.4373], ["Y", "2a", 0.3066, 0, 0.2003], ["Y", "2a", 0.693, 0, 0.7956], ["Mg", "2a", 0.8896, 0, 0.583], ["Se", "2a", 0.0361, 0, 0.7827], ["Se", "2a", 0.2728, 0, 0.6521], ["Se", "2a", 0.3386, 0, 0.9531], ["Se", "2a", 0.507, 0, 0.5177], ["Se", "2a", 0.6611, 0, 0.056], ["Se", "2a", 0.7492, 0, 0.3647], ["Se", "2a", 0.9657, 0, 0.2215]], "relaxed_in": "r²SCAN+rVV10", "before_relaxation": {"source": "a calculated one from the Alexandria database", "space_group": "Cm", "cell": {"a": 13.212, "b": 3.975, "c": 12.079, "beta": 104.99}, "sites": [["Y", "2a", 0, 0, 0], ["Y", "2a", 0.1136, 0, 0.4376], ["Y", "2a", 0.3064, 0, 0.2044], ["Y", "2a", 0.6936, 0, 0.8019], ["Mg", "2a", 0.8844, 0, 0.583], ["Se", "2a", 0.0353, 0, 0.7817], ["Se", "2a", 0.2673, 0, 0.6532], ["Se", "2a", 0.3382, 0, 0.9558], ["Se", "2a", 0.4953, 0, 0.5082], ["Se", "2a", 0.6609, 0, 0.0565], ["Se", "2a", 0.7436, 0, 0.3651], ["Se", "2a", 0.9631, 0, 0.2203]]}}, "notes_on_the_results": {"notes": ["Through its 6 to 8 Se, each Y shares faces with 0 to 2 Y, edges with 5 to 8 Y and 0 to 3 Mg, and corners with 2 to 6 Y and 1 to 2 Mg. Through its 6 Se, Mg shares edges with 6 Y and 2 Mg, and corners with 7 Y.", "No moments survive from a start with parallel spins.", "The band gap is indirect, from Γ to the zone-boundary point k = (1, 0, 0). The least direct gap lies at the zone-boundary point k = (1, 0, 0). Here k is in the reciprocal axes of the conventional cell.", "At its size, the gap in r²SCAN+rVV10 is typically 20 to 40% too narrow, by our tests, and can be under half the real one."]}, "run_times": {"relaxation_and_ground_state": ["The learned potential PET-MAD, first guess at the structure, which DFT may not use (12 atoms): 14 s on 4 vCPUs (AMD EPYC).", "r²SCAN+rVV10 single point (12 atoms, 36 k-points, spin-polarised): 26 s on 4 vCPUs (AMD EPYC).", "r²SCAN+rVV10 single point, 2 runs (12 atoms): 10 s (120 k-points) and 21 s (192 k-points) on 16 vCPUs (AMD EPYC).", "r²SCAN+rVV10 relaxation, 2 runs (12 atoms): 13 s (80 k-points, 2 steps) and 15 s (36 k-points, 7 steps) on 16 vCPUs (AMD EPYC).", "r²SCAN+rVV10 single point with band energies, 2 runs (12 atoms, 80 k-points): 10 s (bands at 11 k-points) and 29 s (bands at 139 k-points) on 16 vCPUs (AMD EPYC).", "Together these used 29 vCPU-minutes."]}}